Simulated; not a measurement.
{"formula": "La4Zr3O12", "space_group": "P-1", "property": "surface energy and band edges", "of": {"face": "(0 3 1)", "termination": "La4Zr3O12, with La4Zr3O12 at 1.92 Å beneath it as cut"}, "method": {"name": "r²SCAN on a slab, with HSE06 for the band edges that are marked so", "program": "dft", "known_error": "In our tests on ten faces, ionisation energies were on average 0.4 eV off in HSE06 and 0.8 in r²SCAN, and up to 1.1 and 1.7 too low (MgO), and seven faces' affinities 0.3 and 0.4 eV off on average, and up to 0.9 and 1.2; the surface energy is untested."}, "notes": ["The band edges are the crystal's own, and leave out the face's states in the gap.", "The cut breaks 10.8 La–O (2.34 to 2.59 Å) and 5.4 Zr–O (2.11 to 2.16 Å) bonds per nm², for the two new faces together.", "The slab is bare and stoichiometric. A learned potential (PET-OMat) chose its cut and starting positions, from which r²SCAN relaxed it, with its middle held. A reconstruction may have been missed.", "The remaining notes are on the crystal's structure and ground state.", "The gap in r²SCAN is typically 20 to 30% too narrow, by our tests."], "caution": "Some of these results are doubtful; see the notes after them.", "structure": {"cell": {"a": 6.545, "b": 6.63, "c": 6.856, "alpha": 99.53, "beta": 97.07, "gamma": 100.71}, "sites": [["La", "2i", 0.2941, 0.1359, 0.6011], ["La", "2i", 0.3801, 0.701, 0.871], ["Zr", "1a", 0, 0, 0], ["Zr", "2i", 0.1546, 0.5958, 0.3372], ["O", "2i", 0.006, 0.3111, 0.1427], ["O", "2i", 0.0803, 0.8875, 0.2807], ["O", "2i", 0.1611, 0.4363, 0.5769], ["O", "2i", 0.3059, 0.0599, 0.9381], ["O", "2i", 0.3943, 0.8055, 0.5568], ["O", "2i", 0.4108, 0.5848, 0.1891]], "relaxed_in": "r²SCAN", "starting_structure": "a guess, made by putting other elements into another crystal's structure, and relaxing or resizing it with learned potentials", "slab": {"atoms": 171, "thickness_A": 17.3, "surface_cell": {"a": 6.54, "b": 22.63, "gamma": 86.7}}}, "values": {"surface_energy_J_per_m2": 1.06, "ionisation_energy_eV": 5.3, "electron_affinity_eV": 0.93, "ionisation_energy_hse06_eV": 5.97, "electron_affinity_hse06_eV": 0.5, "gap_at_face_eV": 3.72, "filled_surface_states_above_valence_top_eV": 0.36, "empty_surface_states_below_conduction_bottom_eV": 0.29, "tensile_surface_stress_averaged_over_directions_N_per_m": 1.3, "outer_atoms_move_out_from_slab_middle_A": {"Zr": {"least": -0.41, "greatest": -0.11}, "O": {"least": -0.61, "greatest": 0.23}, "La": -0.05}}, "ground_state": {"method": "r²SCAN", "program": "dft", "energy_above_hull_meV_per_atom": 41, "magnetic_order": "none"}, "notes_on_the_results": {"notes": ["Relaxing moves O atoms by up to 1.0 Å, so the values are of a face that has rearranged, and may no longer end as it was cut.", "The lowest of the face's empty states lies only 1.22 eV under the vacuum level, and so may reach well outside the face.", "The remaining notes are on the crystal's structure and ground state.", "Learned potentials relaxed some other structures of this formula and put them higher, and DFT didn't calculate them, so one may still be lower."]}, "run_times": {"this_property": ["The learned potential PET-OMat, first guess at the structure, which DFT may not use (19 atoms): 16 s on 4 vCPUs (AMD EPYC).", "The learned potential PET-OMat, screening and relaxations of candidate slabs, 3 runs (at most 128 atoms): from 2.2 min (1 face) to 11 min (19 faces) on 16 vCPUs (AMD EPYC), summing to 17 min.", "r²SCAN relaxation in a fixed cell, 5 runs (cell with vacuum): from 26 s (38 atoms, 9 k-points, 6 steps) to 2.3 min (171 atoms, 3 k-points, 9 steps) on 16 vCPUs (AMD EPYC), summing to 6.4 min.", "r²SCAN single point, 7 runs: from 10 s (19 atoms, 64 k-points) to 90 s (171 atoms, 4 k-points, cell with vacuum) on 16 vCPUs (AMD EPYC), summing to 5.1 min.", "r²SCAN single point, 3 runs: from 28 s (19 atoms, 48 k-points) to 29 s (38 atoms, 4 k-points, cell with vacuum) on 4 vCPUs (AMD EPYC), summing to 86 s.", "r²SCAN single point with band energies, 2 runs (cell with vacuum): 51 s (57 atoms, 12 k-points, bands at 20 k-points) and 6.9 min (171 atoms, 4 k-points, bands at 11 k-points) on 16 vCPUs (AMD EPYC).", "r²SCAN single point with band energies, 2 runs (19 atoms, bands at 1 k-point): 13 s (3×3×3 k-mesh) and 19 s (36 k-points) on 4 vCPUs (AMD EPYC).", "HSE06 single point with band energies (19 atoms, 3×3×3 k-mesh, bands at 5 k-points): 34 s on 16 vCPUs (AMD EPYC).", "HSE06 single point (114 atoms, 2 k-points, cell with vacuum): 39 min on 32 vCPUs (AMD EPYC).", "HSE06 single point (38 atoms, 4 k-points, cell with vacuum): 9.8 min on 16 vCPUs (AMD EPYC).", "Together these used 33 vCPU-hours.", "These runs were for 3 cuts of its faces together."]}}